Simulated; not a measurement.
{"formula": "Fe4Pt15Cu", "space_group": "P4/mmm", "property": "relaxed structure and formation energy", "method": {"name": "r²SCAN", "program": "our DFT code", "known_error": "On magnetic metals in our tests, it missed measured formation enthalpies by 0.08 eV per atom and volumes by 2% on average. Its competing phases and elements may have used any of our builds. Put on one zero, their energies agreed within 0.13 meV per atom in nine of ten, but about one magnetic run in fifty ended in another state."}, "notes": ["A learned potential took the relaxation's first steps, and DFT finished it. No distortion of lower symmetry was looked for, except any that an order of spins or orbitals brings, so the crystal may be unstable against one.", "The values with spin–orbit coupling rest on a further run, with no atom moved and the spins started along c. All the others leave it out. In our tests on six compounds, our DFT code and VASP differed by 0.01 eV per atom on average in the coupling's effect on the formation energy.", "The hull is built from a list of measured and predicted phases of these elements, in the same method. Most of those were relaxed by a learned potential and then loosely by DFT, which in a few left the potential's cell as it was.", "In our tests the cohesive energies of 22 transition metals missed by 0.4 eV per atom on average, and a compound carries its elements' errors in proportion.", "The states at the Fermi level are averaged over about 0.1 eV.", "A label such as Fe1 counts that element's sites, in the structure's order.", "The formation energy is relative to ferromagnetic bcc Fe, fcc Pt and fcc Cu.", "Our list of phases has no other structure of this formula, so none was compared.", "r²SCAN puts the magnetic metals Cr, Fe and Co too low in energy beside many of their compounds, so one that has been made can seem unstable, most of all where that element is among its competing phases. In our tests, the formation energies of CoSb, Co₂P, Zr₂Co, HfCo₂, FeGe, FeSi and Cr₃Si lay about 0.1 to 0.2 eV per atom above measured ones, but those of Pt's alloys with Cr or Fe (CrPt₃, FePt, FePt₃ and Fe₃Pt) lay about as far below.", "r²SCAN can give a metal moments that are too large, or that the real one lacks, and can choose the wrong order."], "values": {"formation_energy_eV_per_atom": -0.266, "energy_above_hull_meV_per_atom": 3, "cohesive_energy_eV_per_atom": 5.65, "band_gap_eV": 0.0, "states_at_fermi_level_per_eV_per_atom": 0.78, "unenhanced_sommerfeld_coefficient_mJ_per_K2_per_mol_of_atoms": 1.85, "density_g_per_cm3": 18.26, "volume_Å3_per_atom": 14.61, "magnetic_order": "antiferromagnetic", "kind_of_order_is_decided_in_this_method": true, "net_moment_μB_per_formula_unit": 0.0, "formation_energy_with_spin_orbit_eV_per_atom": -0.247, "band_gap_with_spin_orbit_eV": 0.0, "states_at_fermi_level_with_spin_orbit_per_eV_per_atom": 0.8, "dimensions_of_bonding": 3, "is_polar": false, "nearest_neighbours_Å": {"Fe–Pt": 2.71, "Pt–Pt": 2.73, "Pt–Cu": 2.74}, "neighbours": {"Fe1 and Fe2": "12 Pt at 2.71 to 2.76 Å [cuboctahedron]", "Pt1": "8 Pt at 2.74 Å and 4 Cu at 2.76 Å [cuboctahedron]", "Pt2, Pt3, Pt4 and Pt6": "4 Fe at 2.74 to 2.76 Å and 8 Pt at 2.73 to 2.76 Å [cuboctahedron]", "Pt5": "2 Fe at 2.71 Å, 8 Pt (2 at 2.73, 2 at 2.74 and 4 at 2.76 Å) and 2 Cu at 2.74 Å [cuboctahedron]", "Cu": "12 Pt (8 at 2.74 and 4 at 2.76 Å) [cuboctahedron]"}, "shortest_distances_of_other_pairs_Å": {"Fe–Cu": 3.81, "Fe–Fe": 3.85, "Cu–Cu": 3.9}, "lowest_mixture_of_other_formulas": [{"formula": "FePt3", "space_group": "Pm-3m", "share_of_atoms": 0.6, "formation_energy_eV_per_atom": -0.297, "structure_is_from": "the Materials Project"}, {"formula": "FePt6Cu", "space_group": "P4/mmm", "share_of_atoms": 0.4, "formation_energy_eV_per_atom": -0.224, "structure_is_from": "Alexandria"}], "energy_above_that_mixture_meV_per_atom": 3}, "structure": {"cell": {"a": 3.897, "c": 19.24}, "sites": [["Fe", "2g", 0, 0, 0.1981], ["Fe", "2g", 0, 0, 0.4], ["Pt", "1c", 0.5, 0.5, 0], ["Pt", "2e", 0, 0.5, 0.5], ["Pt", "2h", 0.5, 0.5, 0.2], ["Pt", "2h", 0.5, 0.5, 0.3998], ["Pt", "4i", 0, 0.5, 0.1005], ["Pt", "4i", 0, 0.5, 0.2998], ["Cu", "1a", 0, 0, 0]], "relaxed_in": "r²SCAN", "before_relaxation": {"source": "a calculated one from the Alexandria database", "space_group": "P4/mmm", "cell": {"a": 3.917, "c": 19.514}, "sites": [["Fe", "2g", 0, 0, 0.1984], ["Fe", "2g", 0, 0, 0.3984], ["Pt", "1c", 0.5, 0.5, 0], ["Pt", "2e", 0, 0.5, 0.5], ["Pt", "2h", 0.5, 0.5, 0.1999], ["Pt", "2h", 0.5, 0.5, 0.3999], ["Pt", "4i", 0, 0.5, 0.1006], ["Pt", "4i", 0, 0.5, 0.2995], ["Cu", "1a", 0, 0, 0]]}}, "run_times": {"relaxation_and_ground_state": ["The learned potential PET-OMat, first guess at the structure, which DFT may not use (20 atoms): 8 s on 4 vCPUs (AMD EPYC).", "Our DFT code, r²SCAN single point, 2 runs (20 atoms): 23 s (144 k-points, light settings) and 31 s (36 k-points, spin-polarised) on 4 vCPUs (Intel Xeon).", "Our DFT code, r²SCAN single point, 34 runs (spin-polarised): from 13 s (20 atoms, 196 k-points, light settings) to 4.1 min (80 atoms, 72 k-points, light settings) on 16 vCPUs (Intel Xeon), summing to 34 min.", "Our DFT code, r²SCAN relaxation, 6 runs (spin-polarised): from 26 s (20 atoms, 128 k-points, 4 steps) to 5.3 min (40 atoms, 392 k-points, 4 steps) on 16 vCPUs (Intel Xeon), summing to 14 min.", "Our DFT code, r²SCAN single point with band energies (40 atoms, 392 k-points, bands at 77 k-points, spin-polarised): 5.1 min on 16 vCPUs (Intel Xeon).", "Our DFT code, r²SCAN single point with density of states (40 atoms, 64 k-points, 512-point k-mesh for the density of states, spin-polarised): 2.4 min on 16 vCPUs (Intel Xeon).", "Our DFT code, r²SCAN+SOC single point with density of states (40 atoms, 64 k-points, 512-point k-mesh for the density of states): 12 min on 16 vCPUs (Intel Xeon).", "Together these used 18 vCPU-hours."]}}